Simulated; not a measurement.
{"formula": "Sr2Pb2DyCu3O8", "space_group": "P4/mmm", "property": "altermagnetism and spin splitting", "method": {"name": "r²SCAN+U (U = 3 eV on Cu)", "program": "our DFT code", "known_error": "Its classing of a given order agreed with a second analysis for all 137 antiferromagnets in our tests, so it is as sure as the calculated order and structure."}, "notes": ["The class leaves out the moments of the 4f electrons that are held in the core, and so holds only while those have no order of their own.", "The values leave out spin–orbit coupling.", "The remaining notes are on the crystal's structure and ground state.", "Dy is calculated as trivalent, with its 4f electrons held in the core, so their moment and levels are left out. Its PAW file is pslibrary's, regenerated with an added f projector that was set by agreement with VASP.", "VASP's runs for spin–orbit coupling didn't start from the ground state's filling of the orbitals, and with a U they may have ended in others.", "In our tests on ten oxides and oxychlorides of divalent Cu, the gap in r²SCAN with a U missed measured ones by 0.4 eV on average, and was from 1.0 too narrow to 0.4 too wide.", "The ground state's values with spin–orbit coupling are our DFT code's without it, plus the changes that VASP finds in r²SCAN+U, since our DFT code can't add it with our PAW files that hold 4f electrons in the core.", "r²SCAN+U can choose the wrong magnetic order, or give one to a crystal that really has none.", "Where Cu is beyond divalent, the gap and the moments can be false: r²SCAN with a U gave both to LaCuO₃, whose films are paramagnetic metals (Wang et al., arXiv:2504.07369, 2025)."], "values": {"is_altermagnet_without_4f_moments": false, "largest_spin_moment_within_a_sphere_without_4f_moments_μB": 0.59}, "structure": {"cell": {"a": 3.806, "c": 15.803}, "sites": [["Sr", "2g", 0, 0, 0.2194], ["Pb", "2h", 0.5, 0.5, 0.3861], ["Dy", "1a", 0, 0, 0], ["Cu", "1b", 0, 0, 0.5], ["Cu", "2h", 0.5, 0.5, 0.1042], ["O", "2g", 0, 0, 0.3821], ["O", "2h", 0.5, 0.5, 0.2502], ["O", "4i", 0, 0.5, 0.0912]], "relaxed_in": "r²SCAN+U (U = 3 eV on Cu)", "starting_structure": "a calculated one from the Materials Project"}, "ground_state": {"method": "r²SCAN+U", "program": "our DFT code", "energy_above_hull_meV_per_atom": 13, "magnetic_order_without_4f_moments": "antiferromagnetic"}, "notes_on_the_results": {"notes": ["In the calculated order, spins are opposed in all of the Cu2–Cu2 pairs at 3.29 Å and in all at 3.81 Å. An element's sites are numbered as they come in the structure. The real crystal's pattern can be another.", "It isn't an altermagnet, since a translation takes one spin's atoms to the other's, which makes the two spins' bands the same at every k-point. None of the orders that were searched is one."]}}